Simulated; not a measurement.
{"series": "Ions by the loss of iPrCp from Mo(iPrCp)2Hₙ, in the gas", "what_changes": "the number of H ligands, n", "about": "These values are gathered from the members' own records, and the series may have further members that aren't given here. A pair of members is compared in the methods that have both. The methods disagree on it if two put it in opposite orders, each by more than any stated margin, and it's otherwise too close to tell if one is within that margin. Signs are counted likewise. A percentage is null where the mean size is within the margin. Agreement between methods doesn't show that they're right.", "quantities": [{"quantity": "the threshold at 0 K of dissociative attachment, with the electron on what is lost, in eV", "methods_and_checks": ["A threshold is the least energy that an electron has to bring for the parts at rest, with no barrier or resonance calculated, and a negative one means that the step gives out energy. Single points in PySCF, in a triple-zeta basis with diffuse functions (quadruple zeta for CCSD(T)), on ωB97X-D3(BJ) structures, with a shared spin–orbit shift and, unless the value is vertical, zero-point energy. A member may never have been made. Each ion has the lowest form that any start reached. Other isomers weren't searched for, and may lie lower. Thresholds of attachment aren't checked against measurements."], "members": [{"member": "e⁻ + Mo(iPrCp)2 → Mo(iPrCp) + iPrCp⁻", "ωB97M-V": 3.88, "PBE0-D3(BJ)": 3.77, "r²SCAN-D4": 3.58, "B2GP-PLYP-D3(BJ)": 4.08}, {"member": "e⁻ + Mo(iPrCp)2H → Mo(iPrCp)H + iPrCp⁻", "note": "The quintet of Mo(iPrCp)H lies too close to its triplet to be sure of its spin.", "ωB97M-V": 3.3, "PBE0-D3(BJ)": 3.28, "r²SCAN-D4": 3.18, "B2GP-PLYP-D3(BJ)": 3.53}, {"member": "e⁻ + Mo(iPrCp)2H2 → Mo(iPrCp)H2 + iPrCp⁻", "ωB97M-V": 3.24, "PBE0-D3(BJ)": 3.25, "r²SCAN-D4": 3.14, "B2GP-PLYP-D3(BJ)": 3.78}], "agreement": {"margin": 0.05, "all methods": {"on_each_member's_sign": {"agree": 3, "disagree": 0}, "on_each_pair's_order": {"agree": 2, "disagree": 1}}, "PBE0-D3(BJ) against ωB97M-V": {"on_each_member's_sign": {"agree": 3, "disagree": 0}, "on_each_pair's_order": {"agree": 2, "disagree": 0, "too_close_to_tell": 1}, "mean_difference": -0.04, "mean_absolute_difference_as_percent_of_the_mean_size": 1.3, "mean_absolute_difference_in_changes_between_members_as_percent_of_their_mean_size": 18.7}, "r²SCAN-D4 against ωB97M-V": {"on_each_member's_sign": {"agree": 3, "disagree": 0}, "on_each_pair's_order": {"agree": 2, "disagree": 0, "too_close_to_tell": 1}, "mean_difference": -0.173, "mean_absolute_difference_as_percent_of_the_mean_size": 5.0, "mean_absolute_difference_in_changes_between_members_as_percent_of_their_mean_size": 31.2}, "B2GP-PLYP-D3(BJ) against ωB97M-V": {"on_each_member's_sign": {"agree": 3, "disagree": 0}, "on_each_pair's_order": {"agree": 2, "disagree": 1}, "mean_difference": 0.323, "mean_absolute_difference_as_percent_of_the_mean_size": 9.3, "mean_absolute_difference_in_changes_between_members_as_percent_of_their_mean_size": 53.1}}}, {"quantity": "the threshold at 0 K of dissociative ionisation, in eV", "methods_and_checks": ["A threshold is the least energy that an electron has to bring for the parts at rest, with no barrier or resonance calculated, and a negative one means that the step gives out energy. Single points in PySCF, in a triple-zeta basis with diffuse functions (quadruple zeta for CCSD(T)), on ωB97X-D3(BJ) structures, with a shared spin–orbit shift and, unless the value is vertical, zero-point energy. A member may never have been made. Each ion has the lowest form that any start reached. Other isomers weren't searched for, and may lie lower. The check that follows covers only the members that are marked as within it. On 16 measured thresholds of dissociative ionisation (of halomethanes, three hydrides and three carbonyls), ωB97M-V is off by a mean of 0.25 eV (2.1%), which passes the limit of 3% that was set beforehand, as do its trends."], "members": [{"member": "e⁻ + Mo(iPrCp)2 → Mo(iPrCp)⁺ (rearranged) + iPrCp + 2 e⁻", "note": "Mo(iPrCp)⁺ has 1 new Mo–C contact at a bonding distance (2.53 Å). So this value isn't comparable with an intact ion's.", "ωB97M-V": 11.02, "PBE0-D3(BJ)": 10.9, "r²SCAN-D4": 10.83, "B2GP-PLYP-D3(BJ)": 11.16}, {"member": "e⁻ + Mo(iPrCp)2H → Mo(iPrCp)H⁺ + iPrCp + 2 e⁻", "note": "The doublet of Mo(iPrCp)H⁺ lies too close to its quartet to be sure of its spin.", "ωB97M-V": 11.08, "PBE0-D3(BJ)": 10.93, "r²SCAN-D4": 10.81, "B2GP-PLYP-D3(BJ)": 11.4}, {"member": "e⁻ + Mo(iPrCp)2H2 → Mo(iPrCp)H2⁺ (rearranged) + iPrCp + 2 e⁻", "note": "Mo(iPrCp)H2⁺ has 1 new H–H contact at a bonding distance (0.92 Å). So this value isn't comparable with an intact ion's.", "ωB97M-V": 11.28, "PBE0-D3(BJ)": 11.22, "r²SCAN-D4": 11.15, "B2GP-PLYP-D3(BJ)": 11.82}], "agreement": {"margin": 0.05, "all methods": {"on_each_member's_sign": {"agree": 3, "disagree": 0}, "on_each_pair's_order": {"agree": 2, "disagree": 0, "too_close_to_tell": 1}}, "PBE0-D3(BJ) against ωB97M-V": {"on_each_member's_sign": {"agree": 3, "disagree": 0}, "on_each_pair's_order": {"agree": 2, "disagree": 0, "too_close_to_tell": 1}, "mean_difference": -0.11, "mean_absolute_difference_as_percent_of_the_mean_size": 1.0, "mean_absolute_difference_in_changes_between_members_as_percent_of_their_mean_size": 34.6}, "r²SCAN-D4 against ωB97M-V": {"on_each_member's_sign": {"agree": 3, "disagree": 0}, "on_each_pair's_order": {"agree": 2, "disagree": 0, "too_close_to_tell": 1}, "mean_difference": -0.197, "mean_absolute_difference_as_percent_of_the_mean_size": 1.8, "mean_absolute_difference_in_changes_between_members_as_percent_of_their_mean_size": 53.8}, "B2GP-PLYP-D3(BJ) against ωB97M-V": {"on_each_member's_sign": {"agree": 3, "disagree": 0}, "on_each_pair's_order": {"agree": 3, "disagree": 0}, "mean_difference": 0.333, "mean_absolute_difference_as_percent_of_the_mean_size": 3.0, "mean_absolute_difference_in_changes_between_members_as_percent_of_their_mean_size": 153.8}}}, {"quantity": "the threshold at 0 K of dissociative attachment, with the electron on what remains, in eV", "methods_and_checks": ["A threshold is the least energy that an electron has to bring for the parts at rest, with no barrier or resonance calculated, and a negative one means that the step gives out energy. Single points in PySCF, in a triple-zeta basis with diffuse functions (quadruple zeta for CCSD(T)), on ωB97X-D3(BJ) structures, with a shared spin–orbit shift and, unless the value is vertical, zero-point energy. A member may never have been made. Each ion has the lowest form that any start reached. Other isomers weren't searched for, and may lie lower. Thresholds of attachment aren't checked against measurements."], "members": [{"member": "e⁻ + Mo(iPrCp)2 → Mo(iPrCp)⁻ + iPrCp", "ωB97M-V": 4.62, "PBE0-D3(BJ)": 4.45, "r²SCAN-D4": 4.14, "B2GP-PLYP-D3(BJ)": 4.89}, {"member": "e⁻ + Mo(iPrCp)2H → Mo(iPrCp)H⁻ + iPrCp", "note": "The methods disagree on the spin of Mo(iPrCp)H⁻: the doublet is lower in B2GP-PLYP-D3(BJ), by up to 0.04 eV. The relaxed Mo(iPrCp)H⁻ is taken as the sextet in every method.", "ωB97M-V": 4.19, "PBE0-D3(BJ)": 4.09, "r²SCAN-D4": 3.83, "B2GP-PLYP-D3(BJ)": 4.61}, {"member": "e⁻ + Mo(iPrCp)2H2 → Mo(iPrCp)H2⁻ + iPrCp", "note": "The double hybrid lies 0.68 eV outside the other functionals' range for this value. Either side may be wrong, as where one determinant describes a species badly. The triplet of Mo(iPrCp)H2⁻ lies too close to its quintet to be sure of its spin.", "ωB97M-V": 3.85, "PBE0-D3(BJ)": 3.85, "r²SCAN-D4": 3.66, "B2GP-PLYP-D3(BJ)": 4.53}], "agreement": {"margin": 0.05, "all methods": {"on_each_member's_sign": {"agree": 3, "disagree": 0}, "on_each_pair's_order": {"agree": 3, "disagree": 0}}, "PBE0-D3(BJ) against ωB97M-V": {"on_each_member's_sign": {"agree": 3, "disagree": 0}, "on_each_pair's_order": {"agree": 3, "disagree": 0}, "mean_difference": -0.09, "mean_absolute_difference_as_percent_of_the_mean_size": 2.1, "mean_absolute_difference_in_changes_between_members_as_percent_of_their_mean_size": 22.1}, "r²SCAN-D4 against ωB97M-V": {"on_each_member's_sign": {"agree": 3, "disagree": 0}, "on_each_pair's_order": {"agree": 3, "disagree": 0}, "mean_difference": -0.343, "mean_absolute_difference_as_percent_of_the_mean_size": 8.1, "mean_absolute_difference_in_changes_between_members_as_percent_of_their_mean_size": 37.7}, "B2GP-PLYP-D3(BJ) against ωB97M-V": {"on_each_member's_sign": {"agree": 3, "disagree": 0}, "on_each_pair's_order": {"agree": 3, "disagree": 0}, "mean_difference": 0.457, "mean_absolute_difference_as_percent_of_the_mean_size": 10.8, "mean_absolute_difference_in_changes_between_members_as_percent_of_their_mean_size": 53.2}}}]}